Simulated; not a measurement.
{"formula": "Na2PtIr2Se6", "space_group": "C2/m", "property": "electric field gradients and quadrupole couplings", "method": {"name": "r²SCAN", "program": "dft", "known_error": "These runs use's own PAW data, which differ from the ground state's."}, "notes": ["The gradients are for atoms at rest. Vzz is the tensor's principal value of largest size. A coupling is the size of eQVzz/h, for the isotope's tabulated quadrupole moment Q (Stone, IAEA, INDC(NDS)-0833, 2021). A site's number counts its element's sites in the structure's order.", "Spin–orbit coupling is left out, which can move the gradients at and beside Pt and Ir. In our tests it moved some heavy elements' by next to nothing, and Bi's in Bi₂Se₃ by over half."], "caution": "Some of these results are doubtful; see the notes after them.", "structure": {"cell": {"a": 6.513, "b": 11.311, "c": 7.055, "beta": 107.7}, "sites": [["Na", "4g", 0, 0.1634, 0], ["Pt", "2c", 0, 0, 0.5], ["Ir", "4h", 0, 0.3322, 0.5], ["Se", "4i", 0.2728, 0, 0.3103], ["Se", "8j", 0.2293, 0.1678, 0.6877]], "relaxed_in": "r²SCAN", "starting_structure": "a calculated one from the Alexandria database"}, "values": {"sites": {"Na": {"Vzz_1e21_V_per_m2": -0.135, "asymmetry": 0.38, "isotope": "23Na", "quadrupole_coupling_size_MHz": 0.339, "highest_NQR_line_MHz": 0.174}, "Pt": {"Vzz_1e21_V_per_m2": null}, "Ir": {"Vzz_1e21_V_per_m2": 10.3, "asymmetry": 0.24, "Vzz_axis": "at 63° to its shortest bond (to Se)", "isotope": "191Ir", "quadrupole_coupling_size_MHz": 204, "highest_NQR_line_MHz": 103}, "Se1": {"Vzz_1e21_V_per_m2": 12.2, "asymmetry": 1.0}, "Se2": {"Vzz_1e21_V_per_m2": -12.4, "asymmetry": 0.84}}}, "ground_state": {"method": "r²SCAN", "program": "dft", "energy_above_hull_meV_per_atom": 14, "magnetic_order": "none"}, "notes_on_the_results": {"notes": ["In 10²¹ V/m², Vzz comes out as +11.5 (asymmetry 0.57) at Pt. That isn't given as a value, since it's what is left of large parts that cancel, on which our codes have disagreed.", "By Löwdin's projections in the DFT code, Ir's d orbitals hold 7.92 electrons, and dxy + dx²−y² − (dxz + dyz)/2 − dz² is −0.05, with z along the axis of Vzz. These counts move charge from anions to cations, so they compare only between sites with like neighbours, and to about 0.03 electron. A positive imbalance makes Vzz more positive, but uneven p orbitals, which aren't counted, often outweigh it.", "The gradient at Ir is less sure than the known error says.", "Where the asymmetry is near 1, Vzz's sign and axis say little.", "The remaining notes are on the crystal's structure and ground state.", "At its size, the gap in r²SCAN is typically 20 to 40% too narrow, by our tests, and can be under half the real one."]}, "run_times": {"this_property": ["r²SCAN single point with electric field gradients (11 atoms, 160 k-points): 54 s on 4 vCPUs (Intel Xeon).", "r²SCAN single point (11 atoms, 160 k-points): 66 s on 4 vCPUs (Intel Xeon).", "Together these used 8.0 vCPU-minutes."]}}